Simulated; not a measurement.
{"formula": "CsSmCdTe3", "space_group": "Cmcm", "property": "infrared spectrum", "method": {"name": "r²SCAN+rVV10, from the harmonic vibrations at Γ and the Born charges, with the response to a field in r²SCAN", "program": "our DFT code", "known_error": "In our tests of r²SCAN on 200 measured infrared and Raman lines of 41 crystals, half of the frequencies were within 1.6% and nine in ten within 7%, soft ones worst, but no intensity was compared with a measurement; none of those tests used our PAW files with 4f in the core."}, "notes": ["By symmetry, the optical modes are 5Ag + 4B1g + B2g + 5B3g, seen in Raman spectra alone; 6B1u + 6B2u + 4B3u, seen in infrared spectra alone; and 2Au, seen in neither.", "Only a few kinds of bond are examined in naming a mode's motion, so it may also stretch others.", "The lines are at their harmonic, transverse frequencies. Stability away from Γ wasn't calculated. Intensities are areas, averaged over directions and for a mole of the formula as it's written. A relative one has the largest as 100, and is null where symmetry forbids the line. Brackets give the direction of the field that is absorbed. Only the main shares of the kinetic energy are given.", "The values leave out spin–orbit coupling.", "The remaining notes are on the crystal's structure and ground state.", "Sm is calculated as trivalent, with its 4f electrons held in the core, so their moment and levels are left out. Its PAW file is pslibrary's, regenerated with an added f projector that was set by agreement with VASP.", "Sm's empty 4f level may really lie below the conduction band, and narrow the gap.", "The gap in r²SCAN+rVV10 is typically 20 to 30% too narrow, by our tests.", "With spin–orbit coupling a gap in r²SCAN+rVV10 is usually too narrow, so it needn't be nearer the real one than the gap without.", "The ground state's values with spin–orbit coupling are our DFT code's without it, plus the changes that VASP finds in r²SCAN, since our DFT code can't add it with our PAW files that hold 4f electrons in the core."], "caution": "Some of these results are doubtful; see the notes after them.", "values": {"infrared_active_lines": 16, "strongest_line_cm-1": 97, "its_intensity_km_per_mol": 287, "total_intensity_km_per_mol": 792, "highest_polar_longitudinal_frequency_cm-1": 170, "lines": [{"frequency_cm-1": 27, "symmetry": "B1u (∥ c)", "relative_intensity": 0, "raman_active": false, "kinetic_energy": "Te 43%, Sm 29%, Cs 27%"}, {"frequency_cm-1": 39, "symmetry": "Au", "relative_intensity": null, "raman_active": false, "kinetic_energy": "Te 57%, Sm 43%"}, {"frequency_cm-1": 39, "symmetry": "Ag", "relative_intensity": null, "raman_active": true, "kinetic_energy": "Te 40%, Cd 35%, Cs 24%"}, {"frequency_cm-1": 40, "symmetry": "B1g", "relative_intensity": null, "raman_active": true, "kinetic_energy": "Cs 47%, Cd 27%, Te 26%"}, {"frequency_cm-1": 46, "symmetry": "B3g", "relative_intensity": null, "raman_active": true, "kinetic_energy": "Cs 96%"}, {"frequency_cm-1": 52, "symmetry": "B3u (∥ a)", "relative_intensity": 0, "raman_active": false, "kinetic_energy": "Te 35%, Sm 25%, Cs 21%"}, {"frequency_cm-1": 55, "symmetry": "B2u (∥ b)", "relative_intensity": 0, "raman_active": false, "kinetic_energy": "Te 52%, Cd 27%, Sm 20%"}, {"frequency_cm-1": 55, "symmetry": "B1u (∥ c)", "relative_intensity": 2, "raman_active": false, "kinetic_energy": "Cs 53%, Te 28%, Sm 18%"}, {"frequency_cm-1": 56, "symmetry": "B3u (∥ a)", "relative_intensity": 0, "raman_active": false, "kinetic_energy": "Cs 61%, Cd 25%"}, {"frequency_cm-1": 56, "symmetry": "B3g", "relative_intensity": null, "raman_active": true, "kinetic_energy": "Te 60%, Cd 40%"}, {"frequency_cm-1": 56, "symmetry": "B1g", "relative_intensity": null, "raman_active": true, "kinetic_energy": "Cs 49%, Cd 32%, Te 19%"}, {"frequency_cm-1": 64, "symmetry": "Ag", "relative_intensity": null, "raman_active": true, "kinetic_energy": "Cs 72%, Te 18%"}, {"frequency_cm-1": 66, "symmetry": "B1u (∥ c)", "relative_intensity": 9, "raman_active": false, "kinetic_energy": "Te 43%, Sm 32%, Cd 23%"}, {"frequency_cm-1": 68, "symmetry": "B2u (∥ b)", "relative_intensity": 12, "raman_active": false, "kinetic_energy": "Cs 80%"}, {"frequency_cm-1": 87, "symmetry": "B2g", "relative_intensity": null, "raman_active": true, "kinetic_energy": "Te 100%"}, {"frequency_cm-1": 89, "symmetry": "B1g", "relative_intensity": null, "raman_active": true, "kinetic_energy": "Te 96%"}, {"frequency_cm-1": 95, "symmetry": "B2u (∥ b)", "relative_intensity": 0, "raman_active": false, "kinetic_energy": "Sm 70%, Cd 16%"}, {"frequency_cm-1": 97, "symmetry": "Au", "relative_intensity": null, "raman_active": false, "kinetic_energy": "Sm 57%, Te 43%"}, {"frequency_cm-1": 97, "symmetry": "B3u (∥ a)", "relative_intensity": 100, "raman_active": false, "kinetic_energy": "Sm 56%, Te 43%"}, {"frequency_cm-1": 100, "symmetry": "B3g", "relative_intensity": null, "raman_active": true, "kinetic_energy": "Te 94%"}, {"frequency_cm-1": 107, "symmetry": "Ag", "relative_intensity": null, "raman_active": true, "kinetic_energy": "Te 96%"}, {"frequency_cm-1": 110, "symmetry": "B1u (∥ c)", "relative_intensity": 99, "raman_active": false, "kinetic_energy": "Te 46%, Sm 41%"}, {"frequency_cm-1": 119, "symmetry": "B2u (∥ b)", "relative_intensity": 1, "raman_active": false, "kinetic_energy": "Te 95%"}, {"frequency_cm-1": 123, "symmetry": "Ag", "relative_intensity": null, "raman_active": true, "kinetic_energy": "Te 93%"}, {"frequency_cm-1": 124, "symmetry": "B3g", "relative_intensity": null, "raman_active": true, "kinetic_energy": "Te 99%"}, {"frequency_cm-1": 124, "symmetry": "B1u (∥ c)", "relative_intensity": 3, "raman_active": false, "kinetic_energy": "Te 50%, Sm 47%"}, {"frequency_cm-1": 125, "symmetry": "B1g", "relative_intensity": null, "raman_active": true, "kinetic_energy": "Te 59%, Cd 41%", "motion": "stretches Cd–Te"}, {"frequency_cm-1": 126, "symmetry": "B3u (∥ a)", "relative_intensity": 19, "raman_active": false, "kinetic_energy": "Te 58%, Cd 42%", "motion": "stretches Cd–Te"}, {"frequency_cm-1": 134, "symmetry": "B2u (∥ b)", "relative_intensity": 8, "raman_active": false, "kinetic_energy": "Sm 62%, Te 35%"}, {"frequency_cm-1": 140, "symmetry": "Ag", "relative_intensity": null, "raman_active": true, "kinetic_energy": "Te 53%, Cd 47%", "motion": "stretches Cd–Te"}, {"frequency_cm-1": 162, "symmetry": "B2u (∥ b)", "relative_intensity": 15, "raman_active": false, "kinetic_energy": "Te 42%, Cd 35%, Sm 23%", "motion": "stretches Cd–Te"}, {"frequency_cm-1": 162, "symmetry": "B3g", "relative_intensity": null, "raman_active": true, "kinetic_energy": "Cd 56%, Te 44%", "motion": "stretches Cd–Te"}, {"frequency_cm-1": 166, "symmetry": "B1u (∥ c)", "relative_intensity": 7, "raman_active": false, "kinetic_energy": "Cd 46%, Te 41%", "motion": "stretches Cd–Te"}]}, "structure": {"cell": {"a": 4.546, "b": 16.725, "c": 11.901}, "sites": [["Cs", "4c", 0, 0.2521, 0.25], ["Sm", "4a", 0, 0, 0], ["Cd", "4c", 0, 0.5403, 0.25], ["Te", "4c", 0, 0.9352, 0.25], ["Te", "8f", 0, 0.3734, 0.5489]], "relaxed_in": "r²SCAN+rVV10", "starting_structure": "a measured one from the Crystallography Open Database"}, "ground_state": {"method": "r²SCAN+rVV10", "program": "our DFT code", "energy_above_hull_meV_per_atom": 0, "magnetic_order_without_4f_moments": "none"}, "notes_on_the_results": {"notes": ["The second strongest line, at 110 cm⁻¹, is 99% as strong as the strongest, so a small error could make them change places.", "The Born charges, as means over directions and each element's atoms, are 1.42 for Cs, 3.70 for Sm, 1.56 for Cd and −2.23 for Te. A line's dipole needn't follow from the mean Born charges, since their principal values run from 1.10 to 1.87 for Cs, from 1.74 to 4.76 for Sm, from 0.81 to 1.97 for Cd and from −3.37 to −1.19 for Te.", "The remaining notes are on the crystal's structure and ground state.", "The ground state's band edges weren't searched for again with spin–orbit coupling, so its gap with that may be too wide."]}, "run_times": {"this_property": ["Our DFT code, r²SCAN+rVV10 finite-difference Γ-point phonons with their ground state (12 atoms, 48 k-points): 7.1 min on 16 vCPUs (AMD EPYC).", "Our DFT code, r²SCAN DFPT permittivity and Born charges with their ground state (12 atoms, 48 k-points, 256-point k-mesh for the field's response in a reduced basis): 5.4 min on 16 vCPUs (AMD EPYC).", "Together these used 3.3 vCPU-hours."]}}